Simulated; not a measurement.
{"formula": "Sr2DyMoO6", "space_group": "P2_1/c", "property": "dielectric response", "method": {"name": "r²SCAN+U (U = 2.7 eV on Mo) finite displacements for the vibrations and the Born charges, by forces and Berry phases, and HSE06 perturbation theory for the electronic permittivity, at 0 K, in its magnetic order", "program": "our DFT code", "known_error": "In our tests of this method on magnetic insulators in which HSE06 gave a value, most of them with a U, the electronic permittivity was typically 5% from the measured one (12 crystals, whose mean errors reached 10%), and the static one typically 7% (15, many measured at room temperature, whose mean errors reached 21%), but no tested crystal had 4f in the core or had a moment on a 4d or 5d metal."}, "notes": ["Perturbation theory here doesn't take r²SCAN with spin, so the electronic permittivity is HSE06's, on the same structure.", "The indices and the reflectance, at normal incidence, hold well below the gap and above the vibrations, and the polarisability is by Clausius and Mossotti's relation. A single permittivity is a mean over directions, and the single index and the reflectance follow from the mean electronic permittivity. The principal indices are listed lowest first, and the birefringence is their spread.", "Tensors have x along a and y in the plane of a and b, and a Born tensor is that of the atom at its site's listed position, with a row for each direction of the field. An element's sites are numbered in the structure's order.", "The listed frequencies are harmonic, at Γ and transverse, with each degenerate set given once. Stability away from Γ wasn't calculated.", "The remaining notes are on the crystal's structure and ground state.", "Dy is calculated as trivalent, with its 4f electrons held in the core, so their moment and levels are left out. Its PAW file is pslibrary's, regenerated with an added f projector that was set by agreement with VASP.", "The gap in r²SCAN+U may be too narrow, but a U on Mo or W can also open a gap in a crystal that is really a metal.", "r²SCAN+U can choose the wrong magnetic order, or give one to a crystal that really has none.", "A U can give moments to a compound with one d electron that really has none, as it does the metal SrVO₃, and VO₂, whose ions really pair."], "caution": "Some of these results are doubtful; see the notes after them.", "values": {"static_permittivity": 27.2, "electronic_permittivity": 4.48, "ionic_permittivity": 22.8, "refractive_index": 2.12, "principal_refractive_indices": [2.104, 2.108, 2.136], "birefringence": 0.032, "reflectance_below_the_gap": 0.128, "electronic_polarisability_Å3_per_formula_unit": 17.8, "static_permittivity_tensor": [[28.3, 0, -1.1], [0, 28.3, 0], [-1.1, 0, 25.2]], "electronic_permittivity_tensor": [[4.46, 0, -0.04], [0, 4.43, 0], [-0.04, 0, 4.55]], "born_charges_e": [{"site": "Sr", "mean": 2.49, "tensor": [[2.57, -0.23, -0.06], [-0.08, 2.47, 0.03], [0.03, 0.09, 2.43]]}, {"site": "Dy", "mean": 4.77, "tensor": [[4.83, -0.33, 0.51], [0.4, 4.68, 0.11], [-0.44, 0.25, 4.81]]}, {"site": "Mo", "mean": 6.5, "tensor": [[6.87, 0.34, -0.4], [0.62, 6.5, -0.22], [0.07, -0.07, 6.14]]}, {"site": "O1", "mean": -2.67, "tensor": [[-1.94, -0.07, -0.33], [-0.14, -1.65, 0.18], [-0.26, 0.04, -4.44]]}, {"site": "O2", "mean": -2.78, "tensor": [[-3.55, 1.45, 0.25], [1.47, -2.99, -0.16], [0.24, -0.12, -1.79]]}, {"site": "O3", "mean": -2.68, "tensor": [[-2.93, -1.21, 0.09], [-1.35, -3.42, 0.25], [0.19, 0.26, -1.68]]}], "infrared_active_frequencies_cm-1": [84, 86, 101, 107, 109, 120, 122, 141, 141, 168, 180, 187, 189, 200, 203, 239, 240, 249, 259, 285, 311, 323, 332, 347, 372, 379, 433, 498, 501, 506, 510, 530, 530], "permittivity_that_each_adds": [1.14, 0.32, 0.93, 0.29, 0.41, 2.34, 0.41, 0.15, 0.62, 1.87, 3.7, 0.05, 1.27, 1.44, 0.81, 0.43, 0.18, 0.02, 0.21, 0.45, 0.46, 0.9, 1.09, 0.93, 0.04, 0.0, 0.05, 0.24, 0.3, 0.58, 0.38, 0.1, 0.68], "other_optical_frequencies_cm-1": [101, 109, 112, 128, 141, 143, 150, 163, 170, 228, 255, 273, 286, 329, 382, 390, 392, 418, 515, 542, 576, 684, 757, 783], "highest_polar_longitudinal_frequency_cm-1": 730}, "structure": {"cell": {"a": 5.77, "b": 5.832, "c": 10.037, "beta": 124.49}, "sites": [["Sr", "4e", 0.2569, 0.0379, 0.7521], ["Dy", "2a", 0, 0, 0], ["Mo", "2d", 0.5, 0, 0.5], ["O", "4e", 0.189, 0.0207, 0.2638], ["O", "4e", 0.2641, 0.6876, 0.0349], ["O", "4e", 0.3485, 0.2192, 0.0415]], "relaxed_in": "r²SCAN+U (U = 2.7 eV on Mo)", "starting_structure": "a calculated one from the Materials Project"}, "ground_state": {"method": "r²SCAN+U", "program": "our DFT code", "energy_above_hull_meV_per_atom": 0, "magnetic_order_without_4f_moments": "ferromagnetic"}, "notes_on_the_results": {"notes": ["Of the 22.8 that the ions add to the mean permittivity, 3.70 comes from the vibration at 180 cm⁻¹ (kinetic energy 48% O, 28% Dy, 14% Mo and 10% Sr), 2.34 from that at 120 cm⁻¹ (51% Sr, 25% O and 18% Dy) and 1.87 from that at 168 cm⁻¹ (53% O, 23% Dy and 21% Mo). The lowest vibration that adds 0.1 or more is at 84 cm⁻¹ (47% Sr and 44% Dy), and adds 1.14. The polar vibrations' mean frequency, weighted by what each adds and taken over inverse squares, is 158 cm⁻¹.", "The lowest optical vibration's kinetic energy is 47% Sr and 44% Dy, and the highest one's 100% O.", "Where the gap without exact exchange is narrow or closed, as it is here, HSE06's electronic permittivity can be far off.", "The structure's symmetry forbids piezoelectricity.", "For comparison, the crystal was relaxed again and calculated wholly in PBEsol, with a U of 4.38 eV on Mo. Its volume there is 1.5% smaller. Its gap on the k-mesh is then 0.88 eV. That gives a mean electronic permittivity of 5.24 and a static one of 28.5, with the lowest vibration at 83 cm⁻¹. That relaxation, and any run in PBEsol with phonons or Berry phases, count in this record's times, but not in its values."]}, "run_times": {"this_property": ["Our DFT code, r²SCAN+U finite-difference Γ-point phonons with their ground state (20 atoms, 90 k-points, spin-polarised): 26 min on 16 vCPUs (AMD EPYC).", "Our DFT code, r²SCAN+U single point with Berry-phase polarisation, 31 runs (20 atoms, 245 k-points, spin-polarised): 26 s to 1.8 min each on 16 vCPUs, summing to 43 min.", "Our DFT code, HSE06 single point (20 atoms, 36 k-points, spin-polarised): 6.8 min on 16 vCPUs (AMD EPYC).", "Our DFT code, HSE06 DFPT permittivity and Born charges with their ground state (20 atoms, 36 k-points, 144-point k-mesh for the field's response in a reduced basis, 2×2×2 k-mesh for the exact exchange in that response, spin-polarised): 1.7 h on 32 vCPUs (AMD EPYC).", "Our DFT code, PBEsol+U single point, 4 runs (20 atoms, spin-polarised): from 13 s (24 k-points, light settings) to 37 s (36 k-points) on 4 vCPUs (AMD EPYC), summing to 93 s.", "Our DFT code, PBEsol+U single point, 2 runs (20 atoms, spin-polarised): 30 s (150 k-points) and 44 s (192 k-points) on 16 vCPUs (AMD EPYC).", "Our DFT code, PBEsol+U search for the lowest filling of the orbitals, 2 runs (20 atoms, 8 k-points, spin-polarised, light settings): 11 s to 2.2 min each on 4 vCPUs (AMD EPYC).", "Our DFT code, PBEsol+U relaxation (20 atoms, 72 k-points, spin-polarised, 7 steps): 94 s on 16 vCPUs (AMD EPYC).", "Our DFT code, PBEsol+U single point with band energies, 3 runs (20 atoms, 150 k-points, spin-polarised): from 34 s (bands at 10 k-points) to 53 s (bands at 162 k-points) on 16 vCPUs (AMD EPYC), summing to 2.0 min.", "Our DFT code, PBEsol+U DFPT Γ-point phonons, permittivity and Born charges with their ground state (20 atoms, 90 k-points, 360-point k-mesh for the field's response in a reduced basis, spin-polarised): 29 min on 16 vCPUs (AMD EPYC).", "Together these used 83 vCPU-hours."]}}